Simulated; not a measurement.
{"formula": "HoAsS", "space_group": "Pnma", "property": "Raman spectrum", "method": {"name": "harmonic modes at Γ, from force constants by perturbation theory in r²SCAN", "program": "Our DFT code, with our own scripts for the modes and their symmetries", "known_error": "In our tests on 8 metals, half of 23 measured Raman lines were met within 2.1%, but three were 13 to 15% off."}, "notes": ["Only a few kinds of bond are examined in naming a mode's motion, so it may also stretch others.", "The lines' areas aren't calculated.", "The k-points can move a metal's low modes far: in our tests a denser mesh raised one by half in one metal, and made a large imaginary one real in another.", "Our tests of these vibrations against measurement had no crystal with a partly filled 4f shell in the core.", "The remaining notes are on the crystal's structure and ground state.", "Ho is calculated as trivalent, with its 4f electrons held in the core, so their moment and levels are left out. Its PAW file is pslibrary's, regenerated with an added f projector that was set by agreement with VASP."], "caution": "Some of these results are doubtful; see the notes after them.", "structure": {"cell": {"a": 16.877, "b": 3.792, "c": 3.822}, "sites": [["Ho", "4c", 0.1456, 0.25, 0.2359], ["As", "4c", 0.0011, 0.25, 0.72], ["S", "4c", 0.3128, 0.25, 0.2382]], "relaxed_in": "r²SCAN", "starting_structure": "a calculated one from the Open Quantum Materials Database"}, "values": {"lines_allowed_by_symmetry": 18, "strongest_line_cm-1": null, "strongest_line_percent_of_area": null, "strongest_line_efficiency_1e-9_per_cm_per_sr": null, "total_efficiency_1e-9_per_cm_per_sr": null, "lines": [{"frequency_cm-1": 44, "symmetry": "B3g", "kinetic_energy_and_motion": "Ho 84%"}, {"frequency_cm-1": 45, "symmetry": "Ag", "kinetic_energy_and_motion": "Ho 84%, S 16%"}, {"frequency_cm-1": 71, "symmetry": "B1g", "kinetic_energy_and_motion": "Ho 91%"}, {"frequency_cm-1": 73, "symmetry": "B2g", "kinetic_energy_and_motion": "Ho 94%"}, {"frequency_cm-1": 93, "symmetry": "B2g", "kinetic_energy_and_motion": "Ho 86%"}, {"frequency_cm-1": 109, "symmetry": "B3g", "kinetic_energy_and_motion": "As 99%; stretches As–As"}, {"frequency_cm-1": 113, "symmetry": "B1g", "kinetic_energy_and_motion": "As 95%; stretches As–As"}, {"frequency_cm-1": 131, "symmetry": "Ag", "kinetic_energy_and_motion": "Ho 94%"}, {"frequency_cm-1": 135, "symmetry": "B2g", "kinetic_energy_and_motion": "As 99%"}, {"frequency_cm-1": 135, "symmetry": "Ag", "kinetic_energy_and_motion": "As 94%"}, {"frequency_cm-1": 197, "symmetry": "Ag", "kinetic_energy_and_motion": "As 95%; stretches As–As"}, {"frequency_cm-1": 198, "symmetry": "B2g", "kinetic_energy_and_motion": "As 99%; stretches As–As"}, {"frequency_cm-1": 221, "symmetry": "Ag", "kinetic_energy_and_motion": "S 80%, Ho 15%"}, {"frequency_cm-1": 221, "symmetry": "B3g", "kinetic_energy_and_motion": "S 84%, Ho 15%"}, {"frequency_cm-1": 266, "symmetry": "B1g", "kinetic_energy_and_motion": "S 94%"}, {"frequency_cm-1": 267, "symmetry": "Ag", "kinetic_energy_and_motion": "S 100%"}, {"frequency_cm-1": 267, "symmetry": "B2g", "kinetic_energy_and_motion": "S 94%"}, {"frequency_cm-1": 277, "symmetry": "B2g", "kinetic_energy_and_motion": "S 86%"}], "optical_modes_by_where_symmetry_allows_them": {"Raman": "6Ag + 3B1g + 6B2g + 3B3g", "infrared": "5B1u + 2B2u + 5B3u", "neither Raman nor infrared": "3Au"}}, "ground_state": {"method": "r²SCAN", "program": "our DFT code", "energy_above_hull_meV_per_atom": 0, "magnetic_order_without_4f_moments": "none"}, "notes_on_the_results": {"notes": ["In frozen waves, with the same functional and other k-points, the mode nearest to the one at 109 cm⁻¹ lies at 97, so that frequency is doubtful.", "In frozen waves, with the same functional and other k-points, the mode nearest to the one at 113 cm⁻¹ lies at 97, so that frequency is doubtful.", "In r²SCAN the crystal has no gap, so any laser would be in resonance.", "A separate calculation of its harmonic spectrum, by frozen waves, found no imaginary mode at its own wavevectors.", "The remaining notes are on the crystal's structure and ground state.", "The ground state's bands, in r²SCAN, touch or overlap only slightly, and that functional can close a real gap."]}, "run_times": {"this_property": ["Our DFT code, r²SCAN DFPT Γ-point phonons with their ground state (12 atoms, 324 k-points): 17 min on 16 vCPUs (Intel Xeon)."]}}